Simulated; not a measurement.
{"formula": "Zn2SnSiN4", "space_group": "Pmn2_1", "property": "point defect", "of": {"defect": "Zn on Sn's site"}, "method": {"name": "r²SCAN supercell at one k-point, searched from several starting structures in PBEsol, corrected for its size, and set against HSE06's band edges", "program": "VASP 6.6.1, with our DFT code for the band edges and the permittivity, and pydefect 0.10.1 for the correction", "known_error": "This sort of defect wasn't checked systematically, but donors' levels deeper than 0.1 eV were 0.4 eV from measured ones on average, and anion vacancies' 0.6 eV, and localised holes were up to 0.8 eV too deep; formation energies were 0.5 eV off for Schottky and Frenkel pairs, nearly all in halides, and a like calculation of neutral oxygen vacancies was 0.8 eV off."}, "notes": ["Charges from 0 to −2 were calculated, in a supercell of 64 atoms whose images lie 10.0 Å apart. There, at one mean-value k-point, away from Γ, VASP relaxed nine defect structures with PBEsol, and then, with r²SCAN, the best at each charge that the defect held. A relaxation stops, often at its first step in the second functional, once it is predicted to gain under 4 meV more in the first or 8 meV in the second, and that gain is counted. One that runs out of steps may have up to 50 meV left. The size correction (after Kumagai and Oba) uses a static permittivity of 9.6 to 11.1 by axis.", "The remaining notes are on the crystal's structure and ground state.", "The gap in r²SCAN is typically 20 to 30% too narrow, by our tests."], "caution": "Some of these results are doubtful; see the notes after them.", "values": {"host_band_gap_eV": 2.55, "stable_charges": [0, -1, -2], "further_charges_may_be_stable": true, "transition_levels": [{"charges": "0/-1", "above_valence_band_eV": null, "below_conduction_band_eV": null}, {"charges": "-1/-2", "above_valence_band_eV": 1.03, "below_conduction_band_eV": 1.52}], "formation_energy_with_fermi_level_at_valence_band_top_eV": {"0": null, "-1": 3.72, "-2": 4.76}, "formation_energy_with_fermi_level_in_mid_gap_eV": 2.21, "growth_for_these_energies": {"chemical_potentials_from_elements_at_0_K_eV": {"Zn": 0.0, "Sn": 0.0}, "in_equilibrium_with": ["the phases into which the crystal would decompose, in its place", "elemental Sn", "elemental Zn", "solid ZnSnN₂ from the Materials Project"]}, "unpaired_electrons": {"-1": 1, "-2": 0}}, "structure": {"cell": {"a": 6.348, "b": 5.623, "c": 5.256}, "sites": [["Zn", "4b", 0.2486, 0.1654, 0], ["Sn", "2a", 0, 0.347, 0.5001], ["Si", "2a", 0, 0.6733, 0.0013], ["N", "2a", 0, 0.3771, 0.8934], ["N", "2a", 0, 0.6765, 0.3331], ["N", "4b", 0.2246, 0.8224, 0.8881]], "relaxed_in": "r²SCAN", "starting_structure": "a calculated one from the Alexandria database"}, "ground_state": {"method": "r²SCAN", "program": "our DFT code", "energy_above_hull_meV_per_atom": 21, "magnetic_order": "none"}, "notes_on_the_results": {"notes": ["Aligned by the mean electrostatic potential, HSE06's valence-band top lies 0.69 eV below r²SCAN's, and its conduction-band bottom 0.24 eV above r²SCAN's, whose gap is 1.63 eV with the supercell's settings. These values leave out spin–orbit coupling, which hardly changes the ground state's gap. Unless it is said below, a deep level stays put while those edges move, so its depth changes by that edge's shift.", "The level (0/−1) isn't given: a further hole may well be held like the one before it, but this method can't show how deeply. At the level (−1/−2) the hole is localised on a single N (one with 1 Si and 3 Zn neighbours), though it is at the point of spreading. Its energy is taken from the orbital that it empties, in the distorted cell with that orbital filled, since r²SCAN would spread it out, and moves with the valence-band top from r²SCAN to HSE06. In our tests holes that spread this far over their neighbours came out 0.2 to 0.3 eV too deep in a cell of the usual size. It isn't known whether the defect can turn positive.", "At a charge of −2, it has 4 N at 2.03 to 2.06 Å, where Sn had 4 N at 2.05 to 2.08 Å. At a charge of −1 the defect has the localised hole. 38% of its orbital is on one N, with 17% in all on two Zn and 7% on another N nearby. The first N's bond to Si, of 1.70 Å, lengthens by 0.05 Å, and its 3 bonds to Zn, of 1.97 to 2.03 Å, lengthen by between 0.02 and 0.13 Å.", "By these energies the crystal can't form from N₂ at 1000 K and 1 bar (−1.03 eV for N), so, of the growths that its competing phases allow, the one that needs the least of that gas is taken, whether or not it is the best. These energies put the crystal 21 meV per atom above its competing phases of other formulas, which is within the functional's error, so it is taken as level with them, which narrows the chemical potentials' range or fixes them.", "The following capture's numbers are only for information, and aren't settled, since the carrier is loosely trapped, and in GaN such a one's emission came out 0.8 eV too low. At a charge of −1 the defect can capture an electron from the conduction-band bottom, which frees 1.52 eV. The atoms then move, by 1.1 amu^½ Å in mass-weighted distance, and give 0.41 eV to phonons, so the emission peaks at 1.11 eV. Of that relaxation, 0.17 eV is the correction for the cell's size, mostly for the ions' polarisation beyond it. The motion and its forces are only those within the cell. By the forces that set off that motion, the phonons' mean energy is 69 meV, and so the Huang–Rhys factor is 5.9. That makes the band 0.40 eV wide at half its height in the cold, and 0.43 eV at 300 K. The two states' parabolas cross 0.74 eV up, which is the classical barrier to capture without light. Any error in HSE06's gap passes into these energies.", "These further numbers aren't settled. A state at a charge of 0 isn't counted, since this method can't put a further, loosely held hole on the same footing as the trapped first one. If it is counted, then by r²SCAN's own states, at 0, −1 and −2, without the trapped one, (0/−1) lies 0.31 eV above the valence-band top. A carrier in a wide orbital is counted from its band edge there, and moves with it from r²SCAN to HSE06. The energy of so spread a hole depends on the cell. At its one k-point, the perfect crystal's highest filled level lies 0.09 eV below the valence-band top.", "These numbers aren't settled, and are only for information. With the Fermi level at the valence-band top, the formation energy came out at 3.60 eV or less at a charge of 0. A bound isn't a run's energy, but that of the next charge with a weakly bound carrier added.", "With the Fermi level less than 0.17 eV below the conduction-band bottom its energy is below zero, so it would form until it had pushed the Fermi level back.", "Only the nearest neighbours are listed, so longer bonds may be left out. HSE06 often makes so wide a gap too narrow, by a few tenths of an eV or, in the widest, by over 2 eV, so levels may lie further from one edge or both than is given, and one just inside the true gap may be missed. The edges' error also passes into the formation energies of charged states, and of those with a shallow or localised carrier."]}, "run_times": {"this_property": ["Our DFT code, r²SCAN single point (16 atoms, 48 k-points): 18 s on 4 vCPUs (Intel Xeon Platinum 8124M).", "Our DFT code, HSE06 single point (16 atoms, 54 k-points): 41 s on 16 vCPUs (AMD EPYC).", "Our DFT code, r²SCAN single point with band energies (16 atoms, 108 k-points, bands at 4 k-points): 18 s on 4 vCPUs (AMD EPYC).", "Our DFT code, r²SCAN DFPT Γ-point phonons, permittivity and Born charges with their ground state (16 atoms, 96 k-points, further k-points of its own for the field's response): 69 s on 16 vCPUs (AMD EPYC).", "pydefect, finite-size charge corrections, 14 runs: 2 to 3 s each on 4 vCPUs (AMD EPYC), summing to 32 s.", "Its runs, timed or not, include those on the perfect crystal, and any on an element, but not those behind its hull of competing phases."]}}